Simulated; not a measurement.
{"formula": "Li2Cu(AsO4)(CO3)", "space_group": "P2_1/m", "property": "orbital make-up of the electronic states", "method": {"name": "r²SCAN, with Löwdin's projections of the states", "program": "our DFT code", "known_error": "In our tests on 61 crystals, our DFT code and VASP agreed within 0.05 eV on a centre and 1 point on a share nine times in ten, but another choice of orbitals often changes a share by 10 to 60% of itself, and typically moves a centre by 0.1 eV, or by 0.3 for an early metal's d and 0.7 for a metal's p."}, "notes": ["Our DFT code projects the states on free atoms' orbitals, made orthogonal by Löwdin's method, and our own script averages over energy, so counts and shares are approximate.", "A shell's centre is the mean energy of the middle 80% of its filled states, over all its element's atoms, and its marks are the means around their 10% and 90% points. Its count includes its share of the bonds, so a formally empty shell has one too.", "What a shell has below the lowest energy that is counted, as in the 2s bands of N, O and F, is left out, so its count can be short.", "Energies are from the valence-band top, and states are counted down to −12 eV, or −17 for As 4s. A shell may have gaps between its marks, so its centre is a mean and needn't be a level. Weight in a distant band can pull a mark far out, and the centre too.", "The shares of the highest filled and the lowest empty state are means over any states that are degenerate with them. Those within 0.3 eV can differ, since a flatter band nearby can outweigh that state.", "The rest of the states lies in shells that aren't named, such as most elements' outer s, or in no orbital, as between the atoms. Most metals' empty p shells aren't projected on, so their neighbours' counts and shares take in part of that weight.", "The remaining notes are on the crystal's structure and ground state.", "In our tests on oxides and fluorides of Cu or Ag that is beyond divalent, the gap in r²SCAN was typically 45 to 65% narrower than HSE06's, which may itself be too wide."], "structure": {"cell": {"a": 5.118, "b": 6.185, "c": 8.582, "beta": 90.68}, "sites": [["Li", "4f", 0.1856, 0.0225, 0.2892], ["Cu", "2e", 0.7584, 0.25, 0.1576], ["C", "2e", 0.6709, 0.25, 0.4612], ["As", "2e", 0.3146, 0.25, 0.9372], ["O", "2e", 0.2046, 0.25, 0.1185], ["O", "2e", 0.4436, 0.25, 0.4068], ["O", "2e", 0.6497, 0.25, 0.9508], ["O", "2e", 0.7373, 0.25, 0.6038], ["O", "2e", 0.8726, 0.25, 0.3636], ["O", "4f", 0.2126, 0.0451, 0.8209]], "relaxed_in": "r²SCAN", "starting_structure": "a calculated one from the Materials Project"}, "values": {"filled_shells": {"Cu 3d": {"electrons_per_atom": 9.1, "centre_eV": -2.74, "lower_mark_eV": -5.4, "upper_mark_eV": -0.8}, "C 2p": {"electrons_per_atom": 1.4, "centre_eV": -5.9, "lower_mark_eV": -7.0, "upper_mark_eV": -4.6}, "As 4s": {"electrons_per_atom": 0.5, "centre_eV": -9.05, "lower_mark_eV": -9.6, "upper_mark_eV": -6.1}, "As 4p": {"electrons_per_atom": 1.2, "centre_eV": -5.2, "lower_mark_eV": -6.4, "upper_mark_eV": -2.5}, "O 2p": {"electrons_per_atom": 4.9, "centre_eV": -3.12, "lower_mark_eV": -6.9, "upper_mark_eV": -0.8}}, "shares_within_0.3_eV_of_the_valence_band_top_percent": {"O 2p": 79, "Cu 3d": 18, "the rest": 2}, "shares_within_0.3_eV_of_the_conduction_band_bottom_percent": {"O 2p": 54, "Cu 3d": 38, "As 4p": 2, "As 4s": 1, "the rest": 6}, "shares_of_the_highest_filled_state_percent": {"O 2p": 88, "Cu 3d": 10, "the rest": 2}, "shares_of_the_lowest_empty_state_percent": {"O 2p": 53, "Cu 3d": 38, "As 4p": 2, "As 4s": 1, "the rest": 6}}, "ground_state": {"method": "r²SCAN", "program": "our DFT code", "energy_above_hull_meV_per_atom": 61, "magnetic_order": "none"}, "run_times": {"this_property": ["Our DFT code, r²SCAN single point with density of states (24 atoms, 120 k-points, 693-point k-mesh for the density of states): 65 s on 16 vCPUs (Intel Xeon)."]}}